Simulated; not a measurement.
{"series": "CH2CH(C)O* + O* → CHCH(C)O* + OH*, on the clean faces of conductors", "what_changes": "the face", "about": "These values are gathered from the members' own records, and the series may have further members that aren't given here. A pair of members is compared in the methods that have both. The methods disagree on it if two put it in opposite orders, each by more than any stated margin, and it's otherwise too close to tell if one is within that margin. Signs are counted likewise. A percentage is null where the mean size is within the margin. Agreement between methods doesn't show that they're right.", "quantities": [{"quantity": "the reaction's energy, in eV", "methods_and_checks": ["Plane-wave PAW DFT. rev-vdW-DF2 made the structures and vibrations, from starts that learned potentials proposed, and r²SCAN+rVV10, optB88-vdW and RPBE are single points on those structures. optB88-vdW is close kin to rev-vdW-DF2, so their agreement shows little, and RPBE has no dispersion, so it binds large fragments too weakly. A star marks what is adsorbed. Each fragment is alone in its cell on a clean face, where a film that grows is crowded and rough. Energies are electronic, with no zero-point energy unless they say so. Against 9 binding energies of H, O and small molecules on Ru, Rh and Ir, derived from measurements, the mean absolute error was 0.33 eV (29% of the mean size) in rev-vdW-DF2, 0.49 (43%) in r²SCAN+rVV10, 0.33 (29%) in optB88-vdW and 0.29 (25%) in RPBE. In rev-vdW-DF2, all of them were too strong. RPBE's error is mostly that of NH₃ and two alkanes, which it binds too weakly or not at all. In rev-vdW-DF2, 7 differences between them of over 0.2 eV (0.61 on average) were 25% off, and 100% had the right sign. So rev-vdW-DF2 missed our pass mark (0.2 eV and 25%, with differences under 50% off and 85% right in sign). Trends between faces are barely tested. No measured case had a halogen, a precursor or a large ligand, or was on Mo or a compound."], "members": [{"member": "Mo(111)", "rev-vdW-DF2": 0.22, "r²SCAN+rVV10": 0.24, "optB88-vdW": 0.22, "RPBE": -0.01}, {"member": "Rh(211)", "rev-vdW-DF2": 0.1, "r²SCAN+rVV10": 0.04, "optB88-vdW": 0.14, "RPBE": 0.22}], "agreement": {"margin": 0.05, "all methods but RPBE": {"on_each_member's_sign": {"agree": 1, "disagree": 0, "too_close_to_tell": 1}, "on_each_pair's_order": {"agree": 1, "disagree": 0}}, "all methods": {"on_each_member's_sign": {"agree": 0, "disagree": 0, "too_close_to_tell": 2}, "on_each_pair's_order": {"agree": 0, "disagree": 1}}, "r²SCAN+rVV10 against rev-vdW-DF2": {"on_each_member's_sign": {"agree": 1, "disagree": 0, "too_close_to_tell": 1}, "on_each_pair's_order": {"agree": 1, "disagree": 0}, "mean_difference": -0.02, "mean_absolute_difference_as_percent_of_the_mean_size": 25.0, "mean_absolute_difference_in_changes_between_members_as_percent_of_their_mean_size": 66.7}, "optB88-vdW against rev-vdW-DF2": {"on_each_member's_sign": {"agree": 2, "disagree": 0}, "on_each_pair's_order": {"agree": 1, "disagree": 0}, "mean_difference": 0.02, "mean_absolute_difference_as_percent_of_the_mean_size": 12.5, "mean_absolute_difference_in_changes_between_members_as_percent_of_their_mean_size": 33.3}, "RPBE against rev-vdW-DF2": {"on_each_member's_sign": {"agree": 1, "disagree": 0, "too_close_to_tell": 1}, "on_each_pair's_order": {"agree": 0, "disagree": 1}, "mean_difference": -0.055, "mean_absolute_difference_as_percent_of_the_mean_size": 109.4, "mean_absolute_difference_in_changes_between_members_as_percent_of_their_mean_size": 291.7}}}, {"quantity": "the barrier, as the rise from the reactants to the highest of them, the top and the products, in eV", "methods_and_checks": ["Plane-wave PAW DFT. rev-vdW-DF2 made the structures and vibrations, from starts that learned potentials proposed, and r²SCAN+rVV10, optB88-vdW and RPBE are single points on those structures. optB88-vdW is close kin to rev-vdW-DF2, so their agreement shows little, and RPBE has no dispersion, so it binds large fragments too weakly. A star marks what is adsorbed. Each fragment is alone in its cell on a clean face, where a film that grows is crowded and rough. Energies are electronic, with no zero-point energy unless they say so. Against 15 barriers of small molecules on Ru, Rh, Ir and NiAl, derived from measurements (three are those of functionals that match molecular beams, one of them RPBE), the mean absolute error was 0.41 eV (46% of the mean size) in rev-vdW-DF2, 0.50 (55%) in r²SCAN+rVV10, 0.35 (39%) in optB88-vdW and 0.16 (18%) in RPBE. On average rev-vdW-DF2 put the 7 from the gas 0.56 eV (77%) too low, the 5 splittings on the surface 0.29 eV (31%) too low and the 3 recombinations 0.28 eV (22%) too high. In rev-vdW-DF2, 29 differences between them of over 0.2 eV (0.87 on average) were 58% off, and 86% had the right sign. So rev-vdW-DF2 missed our pass mark (0.2 eV and 25%, with differences under 50% off and 85% right in sign). RPBE met it. Trends between faces are barely tested. No measured case had a halogen, a precursor or a large ligand, or was on Mo or a silicide."], "members": [{"member": "Mo(111)", "rev-vdW-DF2": 1.55, "r²SCAN+rVV10": 1.67, "optB88-vdW": 1.58, "RPBE": 1.39}, {"member": "Rh(211)", "rev-vdW-DF2": 1.56, "r²SCAN+rVV10": 1.6, "optB88-vdW": 1.66, "RPBE": 1.82}], "agreement": {"margin": 0.05, "all methods but RPBE": {"on_each_member's_sign": {"agree": 2, "disagree": 0}, "on_each_pair's_order": {"agree": 0, "disagree": 1}}, "all methods": {"on_each_member's_sign": {"agree": 2, "disagree": 0}, "on_each_pair's_order": {"agree": 0, "disagree": 1}}, "r²SCAN+rVV10 against rev-vdW-DF2": {"on_each_member's_sign": {"agree": 2, "disagree": 0}, "on_each_pair's_order": {"agree": 0, "disagree": 0, "too_close_to_tell": 1}, "mean_difference": 0.08, "mean_absolute_difference_as_percent_of_the_mean_size": 5.1, "mean_absolute_difference_in_changes_between_members_as_percent_of_their_mean_size": null}, "optB88-vdW against rev-vdW-DF2": {"on_each_member's_sign": {"agree": 2, "disagree": 0}, "on_each_pair's_order": {"agree": 0, "disagree": 0, "too_close_to_tell": 1}, "mean_difference": 0.065, "mean_absolute_difference_as_percent_of_the_mean_size": 4.2, "mean_absolute_difference_in_changes_between_members_as_percent_of_their_mean_size": null}, "RPBE against rev-vdW-DF2": {"on_each_member's_sign": {"agree": 2, "disagree": 0}, "on_each_pair's_order": {"agree": 0, "disagree": 0, "too_close_to_tell": 1}, "mean_difference": 0.05, "mean_absolute_difference_as_percent_of_the_mean_size": 13.5, "mean_absolute_difference_in_changes_between_members_as_percent_of_their_mean_size": null}}}]}